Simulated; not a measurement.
{"formula": "RbZnInAs2", "space_group": "C2/m", "property": "spin–orbit splittings at the band edges", "method": {"name": "r²SCAN with spin–orbit coupling", "program": "dft", "known_error": "In our tests on 11 semiconductors with no atom heavier than tellurium, r²SCAN's split-off energies were typically 5% under the measured ones (in Carrier and Wei, arXiv:cond-mat/0403409), while its gaps are usually too narrow, and its spin splittings have had only one test against measurement (Sakano et al., arXiv:1205.3005)."}, "notes": ["The bands, and so the gap, were made self-consistent with spin–orbit coupling, with no atom moved.", "The crystal has an inversion, which with time reversal keeps every level twofold, so no band's spins are split.", "Coordinates of k are in the reciprocal axes of the conventional cell."], "caution": "The crystal's structure or ground state is in some doubt; see the notes after the results.", "values": {"r²SCAN_gap_without_the_coupling_eV": 0.81, "r²SCAN_gap_with_the_coupling_eV": 0.8, "valence_top_at": "zone-boundary point k = (0, 0, 0.5)", "conduction_bottom_at": "Γ", "valence_spin_splitting_meV": 0, "valence_spin_splitting_coefficient_α_eV_Å": 0, "conduction_spin_splitting_meV": 0, "conduction_spin_splitting_coefficient_α_eV_Å": 0}, "structure": {"cell": {"a": 13.654, "b": 4.273, "c": 9.896, "beta": 98.23}, "sites": [["Rb", "4i", 0.1593, 0, 0.1671], ["Zn", "4i", 0.1755, 0, 0.5756], ["In", "4i", 0.4542, 0, 0.3122], ["As", "4i", 0.1261, 0, 0.814], ["As", "4i", 0.3634, 0, 0.5578]], "relaxed_in": "r²SCAN+rVV10", "starting_structure": "a calculated one from the Alexandria database"}, "ground_state": {"method": "r²SCAN+rVV10", "program": "dft", "energy_above_hull_meV_per_atom": 26, "magnetic_order": "none"}, "notes_on_the_results": {"notes": ["Without the coupling, neither edge is a threefold level that lies clear of the other bands, so no split-off energy is given.", "The remaining notes are on the crystal's structure and ground state.", "At its size, the gap in r²SCAN+rVV10 is typically 20 to 40% too narrow, by our tests, and can be under half the real one."]}, "run_times": {"this_property": ["r²SCAN single point, 2 runs (10 atoms): 13 s (36 k-points) and 30 s (144 k-points) on 4 vCPUs (Intel Xeon).", "r²SCAN single point with band energies (10 atoms, 96 k-points, bands at 140 k-points): 7 s on 16 vCPUs (AMD EPYC).", "r²SCAN single point with band energies (10 atoms, 96 k-points, bands at 30 k-points): 26 s on 4 vCPUs (Intel Xeon).", "r²SCAN+SOC single point with band energies (10 atoms, 60 k-points, with a search for the band edges over many further k-points): 26 s on 16 vCPUs (Intel Xeon).", "Together these used 13 vCPU-minutes."]}}